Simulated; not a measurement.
{"title": "CHF₃ breaking its C–F bond, on bare InP(110)", "sort": "an etchant's dissociation", "process": "chemical etching, by neutral molecules or atoms in a vacuum, with no ions, light or solvent", "equation": "the surface + CHF₃(g) → CHF₂ (on 1 P) + F (on 1 In)", "notation": "A star marks an atom that is bound to the rest of the solid, a dot a dangling bond, and (g) one molecule or atom in the gas.", "surface": "bare InP(110).", "molecules": ["CHF₃, trifluoromethane"], "series": [{"series": "A molecule breaks one of its bonds on a bare surface (the surface: bare InP(110))", "what_changes": "the etchant", "here": "CHF₃"}, {"series": "A molecule breaks one of its bonds on a bare surface (the etchant: CHF₃)", "what_changes": "the surface and its site", "here": "bare InP(110)"}], "method": {"slab": "The slab was cut from the bulk crystal, with 5 atomic layers and a bare, relaxed back. The lowest 2 are held. For this record DFT relaxed all but the 24 held atoms of the slab's 60 (In₃₀P₃₀), in a periodic cell of 12.49 by 11.77 Å at 90° (1.47 nm²) that is 25 Å high.", "dft": "Plane-wave PAW DFT, with a cutoff of 570 eV (around which the plane waves fade out), a 2×2 mesh of k-points shifted from Γ by 0.5 and 0.5 of a step, Gaussian smearing of 0.01 eV and a dipole correction. Each gas is one molecule in a box, at the same cutoff. Structures were converged on r²SCAN+rVV10's own forces, to 0.03 eV/Å unless a doubt says otherwise, by our optimiser, in which a learned potential only chooses the next point. Each energy is then a single point with a search for lower electronic states, magnetic ones included. The values in HSE06-D3(BJ), rev-vdW-DF2, RPBE and ωB97M-V are such single points on r²SCAN+rVV10's structures, and not those methods' own minima or saddles. RPBE has no dispersion term, so can put a state that dispersion binds, as it does a large adsorbed molecule, far too high.", "search": "Paths were searched with the potential PET-MAD (PET-MAD-S 1.6, learned from r²SCAN without spin), with D3(BJ) added. From 4 choices of reacting atoms it relaxed 103 poses with the bonds half made, tried to climb from 16 of them to saddles, and drove the bonds from 10 other starts, and found 26 paths, repeats included. The choices were of these sorts: with only F drawn to In; with F drawn to In and C to P; with F drawn to In and C to In. 3 of the lowest paths were then tried in DFT. The record gives one that runs downhill from the gas if there is one, and otherwise the lowest, preferring those without side reactions. Each saddle has a negative curvature in DFT, and was followed down on both sides. A lower path, or another reaction altogether, may exist. Any barrier between the gas and the path's start wasn't searched for in DFT. Beside those counts, a second search from 40 new starts, with another learned potential, offered DFT no further path. The lowest product was sought from poses of the whole gas, and then by 438 relaxations in another learned potential, with the fragments set down at random sites or as in like cases' products. DFT relaxed 4 of the forms that those searches gave. The times that are listed leave out those searches' runs on the potentials.", "zero_point_terms": "They are harmonic, from the vibrations of 13 atoms at and around the reacting bonds, with all the others held.", "warnings": "The optimiser's points go through the program's interface for dynamics, which can warn of a trajectory's energy whenever the search jumps to an unrelated structure. A real change of electronic state at a given structure shows against its single point, and is then listed as a doubt."}, "known_errors": ["This sort of step hasn't been checked against measurements. Where 17 saddles from the same search were set against experiments, mostly for small molecules on silicon and metals, r²SCAN+rVV10's energy from the gas was off by 0.38 eV on average (70% of their mean size), and too low in 16.", "In a random 44 steps with a whole barrier, a harder search from another seed moved that by a mean 0.04 eV (3%), and lowered no highest saddle by over 0.05 eV, but in two it found only a barrier 0.3 or 0.5 eV (5 or 48%) higher. Of eight with a partial or stray path, it lowered one by 1.05 eV (75% of those barriers' mean). Of 11 with no barrier, it gave a saddle in one. ", "Energies are electronic ones, extrapolated to no smearing, with no zero-point, thermal or entropy terms and no spin–orbit coupling. They hold for this slab and coverage, and the slab's size wasn't varied for this case.", "The usual search tries only some starts, at nearby pairs of sites, so for a dissociation it can miss a much easier route, such as an attack from another side or by a farther atom."], "reacting_bonds": {"mechanism_searched": "One C–F bond parts. The halves were drawn towards open atoms of the surface, but are free to end anywhere, or to part further.", "site_and_mechanism": "with F drawn to In and C to P", "bonds_to_break": ["F63–C61"], "pairs_that_the_search_drew_together": ["In49–F63", "P56–C61"]}, "outcome": "One saddle was found on the path. The lowest product found with no other bond of the gas parted is another form of CHF₂ (on 1 P) + F (on 1 In).", "values": [{"quantity": "barrier", "definition": "The energy of the saddle less that of the path's start.", "eV": {"r²SCAN+rVV10": 1.21, "HSE06-D3(BJ)": 1.49, "rev-vdW-DF2": 1.21, "RPBE": 1.5, "ωB97M-V": 1.49}, "agreement": "The slab's 4 methods with dispersion span 0.28 eV, or 23% of r²SCAN+rVV10's value.", "zero_point_term_to_add_eV": {"r²SCAN+rVV10": -0.05}}, {"quantity": "saddle's energy from the gas", "definition": "The energy of the saddle less that of the reactants apart. It's negative where the saddle lies below the gas's level.", "eV": {"r²SCAN+rVV10": 0.85, "HSE06-D3(BJ)": 1.17, "rev-vdW-DF2": 0.96, "RPBE": 1.57, "ωB97M-V": 1.12}, "agreement": "The slab's 4 methods with dispersion agree on the sign, and span 0.32 eV, or 38% of r²SCAN+rVV10's value. RPBE, without dispersion, has the same sign as r²SCAN+rVV10.", "zero_point_term_to_add_eV": {"r²SCAN+rVV10": -0.04}}, {"quantity": "reverse barrier", "definition": "The energy of the saddle less that of the path's end.", "eV": {"r²SCAN+rVV10": 1.67, "HSE06-D3(BJ)": 1.87, "rev-vdW-DF2": 1.71, "RPBE": 1.83, "ωB97M-V": 1.93}, "agreement": "The slab's 4 methods with dispersion span 0.26 eV, or 16% of r²SCAN+rVV10's value.", "zero_point_term_to_add_eV": {"r²SCAN+rVV10": -0.01}}, {"quantity": "largest rise", "definition": "Each method's own largest rise from one state to a later one, between the reactants and the products, among the states that it calculated. In r²SCAN+rVV10 it's from the path's start to the saddle.", "eV": {"r²SCAN+rVV10": 1.21, "HSE06-D3(BJ)": 1.49, "rev-vdW-DF2": 1.21, "RPBE": 1.57, "ωB97M-V": 1.49}, "agreement": "The slab's 4 methods with dispersion span 0.28 eV, or 23% of r²SCAN+rVV10's value.", "zero_point_term_to_add_eV": {"r²SCAN+rVV10": -0.05}}, {"quantity": "adsorption energy", "definition": "The energy of the path's start less that of the reactants apart. It's negative where the gas binds, before it reacts. Only places near the reacting sites were searched.", "eV": {"r²SCAN+rVV10": -0.36, "HSE06-D3(BJ)": -0.32, "rev-vdW-DF2": -0.26, "RPBE": 0.07, "ωB97M-V": -0.37}, "agreement": "The slab's 4 methods with dispersion agree on the sign, and span 0.11 eV, or 31% of r²SCAN+rVV10's value. RPBE, without dispersion, has the opposite sign to r²SCAN+rVV10.", "zero_point_term_to_add_eV": {"r²SCAN+rVV10": 0.01}}, {"quantity": "reaction energy", "definition": "The energy of the path's end less that of the reactants apart. It's negative where the step releases energy. The product is the minimum in which this path ends, and may not be the lowest.", "eV": {"r²SCAN+rVV10": -0.82, "HSE06-D3(BJ)": -0.7, "rev-vdW-DF2": -0.76, "RPBE": -0.25, "ωB97M-V": -0.81}, "agreement": "The slab's 4 methods with dispersion agree on the sign, and span 0.12 eV, or 15% of r²SCAN+rVV10's value. RPBE, without dispersion, has the same sign as r²SCAN+rVV10.", "zero_point_term_to_add_eV": {"r²SCAN+rVV10": -0.02}}, {"quantity": "reaction energy to the lowest product found", "definition": "The energy of the same bond's splitting, to the lowest product of a separate search over sites and conformers, which a learned potential proposed and DFT relaxed. No path to that product was calculated. This case's series take this value. In it C61 is bonded to H62, F64, F65 and P55; F63 is bonded to In49.", "eV": {"r²SCAN+rVV10": -0.92, "HSE06-D3(BJ)": -0.79, "rev-vdW-DF2": -0.83, "RPBE": -0.34, "ωB97M-V": -0.95}, "agreement": "The slab's 4 methods with dispersion agree on the sign, and span 0.16 eV, or 17% of r²SCAN+rVV10's value. RPBE, without dispersion, has the same sign as r²SCAN+rVV10."}], "rate_constants": {"about": "log₁₀ of rates in s⁻¹ over one saddle at one site, by harmonic transition-state theory. Each takes its method's energies, and r²SCAN+rVV10's quantum vibrations of the atoms that the zero-point terms cover, with those under 50 cm⁻¹ raised to that. The spread is that of the methods with dispersion. It isn't the whole error, since tunnelling, other paths, anharmonic motion and the other atoms' entropy are left out. None is given where a barrier is too low for the theory, or from a molecule that the method binds by under 3kT. They haven't been checked against measurements, and aren't rates of growth or etching.", "tables": [{"of": "From the gas over the saddle. It's for a free site and an ideal gas at 1 Torr, and holds while adsorbed molecules mostly desorb again. None is given where they would mostly fill the site.", "rates": [{"celsius": 25, "log10_per_second": {"r²SCAN+rVV10": -13.0, "HSE06-D3(BJ)": -18.4, "rev-vdW-DF2": -14.8, "RPBE": -25.2, "ωB97M-V": -17.6}, "spread_in_decades": 5.4}, {"celsius": 250, "log10_per_second": {"r²SCAN+rVV10": -6.7, "HSE06-D3(BJ)": -9.8, "rev-vdW-DF2": -7.7, "RPBE": -13.6, "ωB97M-V": -9.3}, "spread_in_decades": 3.1}, {"celsius": 600, "log10_per_second": {"r²SCAN+rVV10": -3.0, "HSE06-D3(BJ)": -4.9, "rev-vdW-DF2": -3.6, "RPBE": -7.2, "ωB97M-V": -4.6}, "spread_in_decades": 1.9}]}, {"of": "From the path's start over the saddle. The molecule can desorb instead, so this doesn't rank gases by how readily they react.", "rates": [{"celsius": 25, "log10_per_second": {"r²SCAN+rVV10": -8.2, "HSE06-D3(BJ)": -13.0, "rev-vdW-DF2": -8.3, "RPBE": null, "ωB97M-V": -13.0}, "spread_in_decades": 4.8}, {"celsius": 250, "log10_per_second": {"r²SCAN+rVV10": 0.3, "HSE06-D3(BJ)": -2.4, "rev-vdW-DF2": 0.2, "RPBE": null, "ωB97M-V": -2.5}, "spread_in_decades": 2.8}, {"celsius": 600, "log10_per_second": {"r²SCAN+rVV10": 4.8, "HSE06-D3(BJ)": 3.2, "rev-vdW-DF2": 4.8, "RPBE": null, "ωB97M-V": 3.2}, "spread_in_decades": 1.6}]}, {"of": "Backwards from the path's end over the saddle.", "rates": [{"celsius": 25, "log10_per_second": {"r²SCAN+rVV10": -15.9, "HSE06-D3(BJ)": -19.2, "rev-vdW-DF2": -16.6, "RPBE": -18.5, "ωB97M-V": -20.3}, "spread_in_decades": 4.4}, {"celsius": 250, "log10_per_second": {"r²SCAN+rVV10": -3.8, "HSE06-D3(BJ)": -5.6, "rev-vdW-DF2": -4.1, "RPBE": -5.2, "ωB97M-V": -6.3}, "spread_in_decades": 2.5}, {"celsius": 600, "log10_per_second": {"r²SCAN+rVV10": 2.7, "HSE06-D3(BJ)": 1.6, "rev-vdW-DF2": 2.5, "RPBE": 1.8, "ωB97M-V": 1.2}, "spread_in_decades": 1.5}]}]}, "states": {"about": "All of these are r²SCAN+rVV10's, unless a key names another method. An atom's number is its place in the cell, and a bonded neighbour is any atom within about 1.3 times the sum of the covalent radii, which at a saddle can be a mere contact. Energies count from the surface before the step, with any arriving gas far away. An imaginary wavenumber is from DFT's curvature along a direction that the optimiser's model gave, so its size is a lower limit. Stiff vibrations are the harmonic ones above 1300 cm⁻¹, of the atoms around the reacting bonds alone. A slab's gap and edges are those of the whole thin slab at its k-points, surface states and underside included, so they aren't the material's own. Those points omit Γ, so they can overstate even the slab's gap, and serve only to compare states. Where a molecule has no bound empty level, its LUMO is a state of its box. The dipole is the whole cell's, and is positive where its positive end is on top.", "in_order": [{"state": "the surface before the step", "is": "a minimum", "bonded_neighbours_Å": {"In49": "P59 2.51, P55 2.51, P43 2.52", "P56": "In52 2.51, In50 2.51, In39 2.56"}, "bader_charges_e": {"In49": 0.87, "P56": -0.82}, "gap_eV": {"r²SCAN+rVV10": 1.87, "HSE06-D3(BJ)": 2.25}, "band_edges_from_the_vacuum_eV": {"r²SCAN+rVV10": {"highest_filled": -5.66, "lowest_empty": -3.79}, "HSE06-D3(BJ)": {"highest_filled": -5.86, "lowest_empty": -3.61}}, "dipole_e_Å": 0.0}, {"state": "the arriving gas", "is": "a molecule of CHF₃", "lengths_Å": {"F63–C61": 1.34}, "stiff_vibrations_per_cm": [1378, 1383, 3103], "bonded_neighbours_Å": {"C61": "H62 1.09, F64 1.34, F63 1.34, F65 1.34", "F63": "C61 1.34"}, "bader_charges_e": {"C61": 1.93, "F63": -0.67}, "homo_lumo_gap_eV": {"r²SCAN+rVV10": 9.86, "HSE06-D3(BJ)": 10.66}}, {"state": "the path's start", "is": "a minimum", "energy_eV": -0.36, "lengths_Å": {"F63–C61": 1.37, "In49–F63": 2.65, "P56–C61": 3.72}, "stiff_vibrations_per_cm": [1365, 1378, 3119], "bonded_neighbours_Å": {"In49": "P59 2.51, P55 2.51, P43 2.53", "P56": "In50 2.51, In52 2.51, In39 2.57", "C61": "H62 1.09, F65 1.33, F64 1.33, F63 1.37", "F63": "C61 1.37"}, "bader_charges_e": {"In49": 0.95, "P56": -0.87, "C61": 1.88, "F63": -0.7, "sum over the atoms from the gas": -0.04}, "gap_eV": {"r²SCAN+rVV10": 1.88, "HSE06-D3(BJ)": 2.26}, "dipole_e_Å": 0.01}, {"state": "the saddle", "is": "a saddle", "energy_eV": 0.85, "lengths_Å": {"F63–C61": 1.93, "In49–F63": 2.13, "P56–C61": 2.59}, "imaginary_wavenumber_per_cm": 555, "stiff_vibrations_per_cm": [1411, 3249], "bonded_neighbours_Å": {"In49": "F63 2.13, P59 2.52, P55 2.54, P43 2.60", "P56": "In50 2.52, In52 2.53, In39 2.60", "C61": "H62 1.07, F65 1.28, F64 1.29", "F63": "In49 2.13"}, "bader_charges_e": {"In49": 1.11, "P56": -0.85, "C61": 1.61, "F63": -0.69, "sum over the atoms from the gas": -0.25}, "gap_eV": {"r²SCAN+rVV10": 1.87, "HSE06-D3(BJ)": 2.26}, "dipole_e_Å": -0.05}, {"state": "the path's end", "is": "a minimum", "energy_eV": -0.82, "lengths_Å": {"F63–C61": 2.98, "In49–F63": 2.02, "P56–C61": 1.89}, "stiff_vibrations_per_cm": [1341, 1368, 3034], "bonded_neighbours_Å": {"In49": "F63 2.02, P59 2.55, P55 2.55, P43 2.59", "P56": "C61 1.89, In52 2.57, In50 2.57, In39 2.62", "C61": "H62 1.09, F65 1.36, F64 1.38, P56 1.89", "F63": "In49 2.02"}, "bader_charges_e": {"In49": 1.21, "P56": -0.2, "C61": 0.71, "F63": -0.78, "sum over the atoms from the gas": -1.23}, "gap_eV": {"r²SCAN+rVV10": 1.85, "HSE06-D3(BJ)": 2.25}, "dipole_e_Å": -0.3}]}, "structures": {"about": "Positions in Å of the reacting groups and the atoms that hold them, with the vacuum along +z. The minima and saddles are r²SCAN+rVV10's. The slab is periodic in its plane, so two bonded atoms may be printed a cell apart.", "the path's start": "In39 6.24 -2.95 12.54; P43 4.16 -1.47 12.48; In49 4.15 0.41 14.18; In50 4.16 -5.50 14.10; In52 8.34 -5.49 14.12; P55 6.24 1.67 14.78; P56 6.24 -4.27 14.75; P59 2.07 1.68 14.77; C61 4.61 -1.89 17.10; H62 4.75 -2.90 16.72; F63 3.79 -1.20 16.25; F64 5.77 -1.23 17.14; F65 4.06 -1.86 18.30", "the saddle": "In39 6.23 -2.95 12.49; P43 4.18 -1.42 12.56; In49 4.13 0.39 14.43; In50 4.08 -5.59 14.07; In52 8.43 -5.53 14.11; P55 6.25 1.73 14.79; P56 6.23 -4.42 14.64; P59 2.03 1.74 14.79; C61 5.24 -2.42 15.96; H62 4.62 -2.53 15.09; F63 4.14 -0.85 16.16; F64 6.34 -1.73 15.98; F65 4.94 -2.96 17.08", "the path's end": "In39 6.21 -2.84 12.38; P43 4.14 -1.40 12.48; In49 4.16 0.21 14.50; In50 3.93 -5.59 14.12; In52 8.54 -5.59 14.10; P55 6.23 1.67 14.83; P56 6.24 -4.50 14.40; P59 2.09 1.67 14.81; C61 6.32 -3.35 15.90; H62 5.40 -2.78 16.06; F63 4.21 -1.26 15.87; F64 7.35 -2.46 15.71; F65 6.63 -4.08 17.01"}, "run_times": ["search for the step's paths with the learned potential PET-MAD and D3(BJ) (65 atoms): 575 s on 16 vCPUs (Intel Xeon).", "starts for a second search with the learned potential PET-MAD and D3(BJ) (65 atoms): 128 s on 8 vCPUs (Intel Xeon).", "searches for saddles and their ends with a learned potential, and not DFT (65 atoms): 157 s on one shared H100.", "r²SCAN+rVV10 relaxation, with the learned potential PET-MAD choosing the steps, 8 runs (60 to 65 atoms): 49 to 432 s each on 16 vCPUs (AMD EPYC, AMD EPYC 9755).", "r²SCAN+rVV10 single point, with a search for lower electronic states, 11 runs (60 to 65 atoms): 73 to 216 s each on 16 vCPUs (AMD EPYC, AMD EPYC 9755, Intel Xeon, Intel Xeon 6975P-C).", "r²SCAN+rVV10 relaxation of a molecule in the DFT code, with the learned potential PET-MAD choosing the steps (5 atoms): 20 s on 8 vCPUs (AMD EPYC).", "r²SCAN+rVV10 single point of a molecule in the DFT code, with a search for lower electronic states (5 atoms): 22 s on 8 vCPUs (AMD EPYC).", "r²SCAN+rVV10 search for saddles and their ends in the DFT code, with the learned potential PET-MAD choosing the steps (65 atoms): 1,271 s on 16 vCPUs (Intel Xeon).", "rev-vdW-DF2 single point, with a search for lower electronic states, 2 runs (60 to 65 atoms): 58 to 147 s each on 16 vCPUs (AMD EPYC, Intel Xeon 6975P-C).", "RPBE single point, with a search for lower electronic states, 2 runs (60 to 65 atoms): 44 to 107 s each on 16 vCPUs (AMD EPYC, Intel Xeon 6975P-C).", "HSE06-D3(BJ) single point, with a search for lower electronic states, 2 runs (60 to 65 atoms): 26 s each on one H100.", "ωB97M-V single point, with a search for lower electronic states (65 atoms): 79 s on one H100.", "rev-vdW-DF2 single point of a molecule in the DFT code, with a search for lower electronic states (5 atoms): 11 s on 8 vCPUs (AMD EPYC).", "RPBE single point of a molecule in the DFT code, with a search for lower electronic states (5 atoms): 7 s on 8 vCPUs (AMD EPYC).", "HSE06-D3(BJ) single point of a molecule in the DFT code, with a search for lower electronic states (5 atoms): 18 s on 8 vCPUs (AMD EPYC).", "ωB97M-V single point of a molecule in the DFT code, with a search for lower electronic states (5 atoms): 46 s on 8 vCPUs (AMD EPYC).", "ωB97M-V single point, with a search for lower electronic states (60 atoms): 61 s on one H200.", "rev-vdW-DF2 single points on 3 structures in the DFT code, with a search for lower electronic states (65 atoms): 374 s on 16 vCPUs (Intel Xeon).", "RPBE single points on 3 structures in the DFT code, with a search for lower electronic states (65 atoms): 632 s on 16 vCPUs (Intel Xeon).", "HSE06-D3(BJ) single points on 3 structures in the DFT code, with a search for lower electronic states (65 atoms): 73 s on one H100.", "ωB97M-V single points on 3 structures in the DFT code, with a search for lower electronic states (65 atoms): 209 s on one H100.", "r²SCAN+rVV10 force constants by finite differences in the DFT code, 4 runs (60 to 65 atoms): 472 to 2,613 s each on 16 vCPUs (AMD EPYC, Intel Xeon).", "r²SCAN+rVV10 force constants by finite differences in the DFT code (5 atoms): 59 s on 8 vCPUs (AMD EPYC)."]}